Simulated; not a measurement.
{"material": "TiAl(101) on IrO₂(101) (rutile structure)", "family": "metal films on ceramics with which they would react", "design": {"metal": "TiAl(101)", "substrate": "IrO2(101)"}, "interface": "TiAl(101) on IrO₂(101) (rutile structure)", "metal_structure": "L1₀", "model": "A clean film on a clean face, at 0 K. It is strained to a common cell with at least six of its atoms to a layer, and never to a smaller one or a multiple of that, even where the two lattices match, so it usually meets the face at many different sites. The work of adhesion is the work to part them, or twice the metal's surface energy if that is less. The contact angle follows from it by the Young–Dupré equation.", "method": "r²SCAN+rVV10 with PAW at 450 eV, in the DFT code. The learned potential PET-MAD searched for the face's reconstruction and the film's placing, and DFT relaxed the lowest that it found, with the ceramic's lower half held and the film's outer layers rigid. There is no dipole correction. Each material's crystal and surface energy, and an insulator's band edges, were calculated once beforehand, and aren't among this design's timed runs.", "check_against_measurements": {"summary": "This method failed its check. On 45 pairs that would react, changes in the work of adhesion were 1.3 J/m² from those of liquid drops, mostly read at second hand, where 0.45 was allowed and predicting none gives 0.94. Under half of the large changes had the right sign. The drops' works were divided by 0.78, for temperature. A real drop lies on the products of its reaction, while this film lies on the unreacted crystal. The angle was not scored, and the height and any barrier are unchecked.", "properties": {}}, "known_limit": "There is no Hubbard U, and no spin unless the metal is a magnet, so the oxide's metal ions at the cut face may be poorly described.", "warnings": ["The film is perfectly ordered, and none of its elements is let gather at a face. Its contact angle is only formal."], "work_of_adhesion_J_per_m2": 4.09, "work_to_part_J_per_m2": 5.28, "work_to_part_before_sides_relax_J_per_m2": 7.49, "work_to_part_by_PET_MAD_J_per_m2": 4.99, "given_back_as_sides_relax_J_per_m2": {"film": 0.7, "ceramic": 1.51}, "contact_angle_degrees": 0, "metal_surface_energy_J_per_m2": 2.05, "ceramic_surface_energy_mean_of_both_faces_J_per_m2": 2.29, "first_layer_above_highest_ceramic_atom_angstrom": 1.01, "first_layer_to_nearest_ceramic_atom": {"Al–O": {"least_angstrom": 1.84, "mean_angstrom": 1.98, "film_atoms": 7, "film_atoms_near_the_least": 6, "near_means_within_angstrom": 0.35}, "Al–Ir": {"least_angstrom": 2.45, "mean_angstrom": 2.59, "film_atoms": 7, "film_atoms_near_the_least": 6, "near_means_within_angstrom": 0.35}, "Ti–O": {"least_angstrom": 1.92, "mean_angstrom": 2.04, "film_atoms": 7, "film_atoms_near_the_least": 7, "near_means_within_angstrom": 0.35}, "Ti–Ir": {"least_angstrom": 2.35, "mean_angstrom": 2.53, "film_atoms": 7, "film_atoms_near_the_least": 6, "near_means_within_angstrom": 0.35}}, "in_the_top_angstrom_of_a_cell_of_the_bare_face": "2 O and 2 Ir", "area_angstrom2": 98.0, "film_principal_strains": [0.0697, -0.0546], "angle_as_laid_between_film_shortest_in_plane_bond_and_face_shortest_repeat_degrees": 31.5, "k_mesh": [5, 2, 1], "crystals": ["IrO₂ is indexed in P42/mnm, with a = 4.473 Å, c = 3.159 Å, as DFT relaxed it. It started from the Crystallography Open Database's entry 2101854, which PET-MAD relaxed first.", "TiAl is indexed in P4/mmm, with a = 2.806 Å, c = 4.057 Å, as DFT relaxed it. It started from the Materials Project's entry mp-1953, which PET-MAD relaxed first."], "structure_relaxed_by_PET_MAD": {"cell_angstrom": [[-5.476, 0.0, 0.0], [0.0, -17.893, 0.0], [0.0, 0.0, 28.671]], "elements": ["O", "O", "O", "O", "O", "O", "O", "O", "Ir", "Ir", "Ir", "Ir", "Ir", "Ir", "Ir", "Ir", "O", "O", "O", "O", "O", "O", "O", "O", "O", "O", "O", "O", "O", "O", "O", "O", "Ir", "Ir", "Ir", "Ir", "Ir", "Ir", "Ir", "Ir", "O", "O", "O", "O", "O", "O", "O", "O", "O", "O", "O", "O", "O", "O", "O", "O", "Ir", "Ir", "Ir", "Ir", "Ir", "Ir", "Ir", "Ir", "O", "O", "O", "O", "O", "O", "O", "O", "O", "O", "O", "O", "O", "O", "O", "O", "Ir", "Ir", "Ir", "Ir", "Ir", "Ir", "Ir", "Ir", "O", "O", "O", "O", "O", "O", "O", "O", "Ti", "Ti", "Ti", "Ti", "Ti", "Ti", "Ti", "Al", "Al", "Al", "Al", "Al", "Al", "Al", "Ti", "Ti", "Ti", "Ti", "Ti", "Ti", "Ti", "Al", "Al", "Al", "Al", "Al", "Al", "Al", "Ti", "Ti", "Ti", "Ti", "Ti", "Ti", "Ti", "Al", "Al", "Al", "Al", "Al", "Al", "Al", "Ti", "Ti", "Ti", "Ti", "Ti", "Ti", "Ti", "Al", "Al", "Al", "Al", "Al", "Al", "Al"], "positions_angstrom": [[-4.79, -10.304, 5.5], [-4.79, -5.831, 5.5], [-4.79, -1.358, 5.5], [-4.79, -14.777, 5.5], [-2.052, -9.825, 5.5], [-2.052, -5.352, 5.5], [-2.052, -0.879, 5.5], [-2.052, -14.298, 5.5], [-3.577, -13.524, 6.265], [-3.577, -9.051, 6.265], [-3.577, -4.578, 6.265], [-3.577, -0.105, 6.265], [-0.839, -11.079, 6.265], [-0.839, -6.605, 6.265], [-0.839, -2.132, 6.265], [-0.839, -15.552, 6.265], [-2.476, -12.059, 7.021], [-2.476, -7.586, 7.021], [-2.476, -3.113, 7.021], [-2.476, -16.532, 7.021], [-5.214, -12.544, 7.021], [-5.214, -8.07, 7.021], [-5.214, -3.597, 7.021], [-5.214, -17.017, 7.021], [-1.123, -10.335, 8.056], [-1.123, -5.862, 8.056], [-1.123, -1.388, 8.056], [-1.123, -14.808, 8.056], [-3.861, -9.795, 8.056], [-3.861, -5.322, 8.056], [-3.861, -0.848, 8.056], [-3.861, -14.268, 8.056], [-5.468, -13.399, 8.81], [-5.468, -8.925, 8.81], [-5.468, -4.452, 8.81], [-5.468, -17.872, 8.81], [-2.73, -11.204, 8.81], [-2.73, -6.731, 8.81], [-2.73, -2.258, 8.81], [-2.73, -15.677, 8.81], [-4.339, -12.038, 9.618], [-4.339, -7.565, 9.618], [-4.339, -3.092, 9.618], [-4.339, -16.512, 9.618], [-1.601, -12.564, 9.618], [-1.601, -8.091, 9.618], [-1.601, -3.618, 9.618], [-1.601, -17.037, 9.618], [-2.953, -10.338, 10.607], [-2.921, -5.857, 10.625], [-2.938, -1.366, 10.612], [-2.947, -14.778, 10.604], [-0.205, -9.831, 10.602], [-0.179, -5.328, 10.632], [-0.205, -0.859, 10.608], [-0.211, -14.277, 10.61], [-1.82, -13.393, 11.409], [-1.804, -8.96, 11.388], [-1.782, -4.449, 11.409], [-1.8, 0.019, 11.413], [-4.562, -11.211, 11.413], [-4.523, -6.75, 11.406], [-4.54, -2.232, 11.404], [-4.537, -15.653, 11.407], [-0.68, -12.067, 12.209], [-0.659, -7.609, 12.16], [-0.651, -3.098, 12.176], [-0.637, -16.541, 12.167], [-3.407, -12.521, 12.2], [-3.386, -8.098, 12.123], [-3.415, -3.618, 12.158], [-3.388, -16.991, 12.199], [-4.787, -10.409, 13.25], [-4.598, -6.129, 13.406], [-4.759, -1.376, 13.232], [-4.753, -14.764, 13.211], [-2.031, -9.789, 13.222], [-1.857, -5.19, 13.369], [-2.015, -0.812, 13.243], [-2.04, -14.214, 13.218], [-3.604, -13.492, 14.16], [-3.677, -9.074, 14.073], [-3.631, -4.558, 14.084], [-3.615, -17.968, 14.118], [-0.924, -11.08, 14.181], [-0.885, -6.759, 14.136], [-0.887, -2.14, 14.098], [-0.884, -15.493, 14.097], [-2.656, -11.774, 15.081], [-2.477, -7.683, 15.049], [-2.588, -2.991, 14.823], [-2.411, -16.571, 15.039], [-5.237, -12.626, 15.116], [-5.337, -8.281, 14.898], [-5.234, -3.689, 14.944], [-5.19, -16.895, 15.009], [-5.278, -14.583, 16.052], [-6.787, -12.244, 16.434], [-3.822, -17.167, 16.463], [-6.909, -22.476, 15.338], [-7.976, -19.717, 16.34], [-4.189, -24.667, 15.553], [-2.617, -27.599, 16.081], [-4.007, -12.067, 16.409], [-5.396, -27.509, 16.201], [-8.014, -14.793, 16.121], [-5.193, -19.617, 16.285], [-6.57, -17.344, 16.224], [-4.087, -22.109, 16.495], [-6.961, -24.849, 16.582], [-8.293, -13.144, 18.603], [-4.38, -28.466, 18.541], [-6.771, -15.658, 18.509], [-3.757, -20.696, 18.628], [-5.283, -18.212, 18.594], [-7.844, -23.221, 18.452], [-5.997, -26.026, 18.639], [-5.54, -13.158, 18.625], [-7.132, -28.506, 18.589], [-4.061, -15.612, 18.584], [-6.476, -20.808, 18.478], [-8.01, -18.183, 18.625], [-5.087, -23.414, 18.476], [-3.279, -25.892, 18.456], [-4.244, -14.031, 20.864], [-5.808, -29.368, 20.864], [-8.155, -16.587, 20.864], [-5.026, -21.7, 20.864], [-6.59, -19.143, 20.864], [-3.461, -24.256, 20.864], [-7.373, -26.812, 20.864], [-6.982, -14.031, 20.864], [-8.546, -29.368, 20.864], [-5.417, -16.587, 20.864], [-7.764, -21.7, 20.864], [-3.852, -19.143, 20.864], [-6.199, -24.256, 20.864], [-4.635, -26.812, 20.864], [-5.509, -14.858, 23.171], [-7.074, -12.302, 23.171], [-3.945, -17.414, 23.171], [-6.292, -22.527, 23.171], [-7.856, -19.971, 23.171], [-4.727, -25.083, 23.171], [-8.639, -27.639, 23.171], [-4.336, -12.302, 23.171], [-5.9, -27.639, 23.171], [-8.248, -14.858, 23.171], [-5.118, -19.971, 23.171], [-6.683, -17.414, 23.171], [-3.554, -22.527, 23.171], [-7.465, -25.083, 23.171]]}, "structure_relaxed_by_DFT": {"cell_angstrom": [[-5.476, 0.0, 0.0], [0.0, -17.893, 0.0], [0.0, 0.0, 28.671]], "elements": ["O", "O", "O", "O", "O", "O", "O", "O", "Ir", "Ir", "Ir", "Ir", "Ir", "Ir", "Ir", "Ir", "O", "O", "O", "O", "O", "O", "O", "O", "O", "O", "O", "O", "O", "O", "O", "O", "Ir", "Ir", "Ir", "Ir", "Ir", "Ir", "Ir", "Ir", "O", "O", "O", "O", "O", "O", "O", "O", "O", "O", "O", "O", "O", "O", "O", "O", "Ir", "Ir", "Ir", "Ir", "Ir", "Ir", "Ir", "Ir", "O", "O", "O", "O", "O", "O", "O", "O", "O", "O", "O", "O", "O", "O", "O", "O", "Ir", "Ir", "Ir", "Ir", "Ir", "Ir", "Ir", "Ir", "O", "O", "O", "O", "O", "O", "O", "O", "Ti", "Ti", "Ti", "Ti", "Ti", "Ti", "Ti", "Al", "Al", "Al", "Al", "Al", "Al", "Al", "Ti", "Ti", "Ti", "Ti", "Ti", "Ti", "Ti", "Al", "Al", "Al", "Al", "Al", "Al", "Al", "Ti", "Ti", "Ti", "Ti", "Ti", "Ti", "Ti", "Al", "Al", "Al", "Al", "Al", "Al", "Al", "Ti", "Ti", "Ti", "Ti", "Ti", "Ti", "Ti", "Al", "Al", "Al", "Al", "Al", "Al", "Al"], "positions_angstrom": [[-4.79, -10.304, 5.5], [-4.79, -5.831, 5.5], [-4.79, -1.358, 5.5], [-4.79, -14.777, 5.5], [-2.052, -9.825, 5.5], [-2.052, -5.352, 5.5], [-2.052, -0.879, 5.5], [-2.052, -14.298, 5.5], [-3.577, -13.524, 6.265], [-3.577, -9.051, 6.265], [-3.577, -4.578, 6.265], [-3.577, -0.105, 6.265], [-0.839, -11.079, 6.265], [-0.839, -6.605, 6.265], [-0.839, -2.132, 6.265], [-0.839, -15.552, 6.265], [-2.476, -12.059, 7.021], [-2.476, -7.586, 7.021], [-2.476, -3.113, 7.021], [-2.476, -16.532, 7.021], [-5.214, -12.544, 7.021], [-5.214, -8.07, 7.021], [-5.214, -3.597, 7.021], [-5.214, -17.017, 7.021], [-1.123, -10.335, 8.056], [-1.123, -5.862, 8.056], [-1.123, -1.388, 8.056], [-1.123, -14.808, 8.056], [-3.861, -9.795, 8.056], [-3.861, -5.322, 8.056], [-3.861, -0.848, 8.056], [-3.861, -14.268, 8.056], [-5.468, -13.399, 8.81], [-5.468, -8.925, 8.81], [-5.468, -4.452, 8.81], [-5.468, -17.872, 8.81], [-2.73, -11.204, 8.81], [-2.73, -6.731, 8.81], [-2.73, -2.258, 8.81], [-2.73, -15.677, 8.81], [-4.339, -12.038, 9.618], [-4.339, -7.565, 9.618], [-4.339, -3.092, 9.618], [-4.339, -16.512, 9.618], [-1.601, -12.564, 9.618], [-1.601, -8.091, 9.618], [-1.601, -3.618, 9.618], [-1.601, -17.037, 9.618], [-2.956, -10.34, 10.599], [-2.922, -5.868, 10.623], [-2.939, -1.373, 10.605], [-2.95, -14.782, 10.595], [-0.21, -9.824, 10.598], [-0.18, -5.323, 10.627], [-0.206, -0.852, 10.604], [-0.212, -14.272, 10.599], [-1.824, -13.392, 11.398], [-1.808, -8.961, 11.378], [-1.783, -4.45, 11.4], [-1.805, 0.018, 11.402], [-4.564, -11.212, 11.406], [-4.53, -6.752, 11.402], [-4.544, -2.233, 11.396], [-4.539, -15.655, 11.394], [-0.681, -12.063, 12.206], [-0.668, -7.613, 12.162], [-0.652, -3.1, 12.177], [-0.644, -16.534, 12.163], [-3.396, -12.508, 12.201], [-3.391, -8.107, 12.128], [-3.409, -3.612, 12.152], [-3.397, -16.997, 12.193], [-4.782, -10.404, 13.23], [-4.604, -6.124, 13.366], [-4.756, -1.38, 13.212], [-4.779, -14.72, 13.153], [-2.038, -9.806, 13.192], [-1.844, -5.169, 13.351], [-2.022, -0.824, 13.214], [-2.064, -14.253, 13.166], [-3.603, -13.504, 14.14], [-3.676, -9.055, 14.05], [-3.634, -4.562, 14.044], [-3.616, -17.961, 14.103], [-0.917, -11.079, 14.166], [-0.892, -6.742, 14.107], [-0.882, -2.138, 14.088], [-0.894, -15.51, 14.047], [-2.672, -11.735, 15.091], [-2.5, -7.674, 15.047], [-2.6, -2.977, 14.789], [-2.41, -16.545, 15.022], [-5.204, -12.628, 15.137], [-5.323, -8.26, 14.888], [-5.207, -3.653, 14.938], [-5.18, -16.868, 15.022], [-5.248, -14.62, 15.961], [-6.764, -12.285, 16.398], [-3.781, -17.152, 16.457], [-6.894, -22.424, 15.323], [-7.943, -19.692, 16.295], [-4.198, -24.639, 15.595], [-2.593, -27.618, 16.029], [-3.978, -12.06, 16.401], [-5.391, -27.507, 16.138], [-7.99, -14.761, 16.065], [-5.166, -19.577, 16.224], [-6.552, -17.28, 16.23], [-4.056, -22.081, 16.425], [-6.959, -24.852, 16.515], [-8.279, -13.11, 18.578], [-4.372, -28.451, 18.5], [-6.762, -15.606, 18.453], [-3.732, -20.662, 18.584], [-5.258, -18.193, 18.554], [-7.806, -23.232, 18.412], [-5.997, -26.003, 18.572], [-5.517, -13.14, 18.594], [-7.11, -28.479, 18.515], [-4.048, -15.568, 18.53], [-6.462, -20.802, 18.403], [-7.968, -18.181, 18.584], [-5.05, -23.408, 18.401], [-3.275, -25.887, 18.391], [-4.264, -14.036, 20.803], [-5.828, -29.373, 20.803], [-8.175, -16.592, 20.803], [-5.046, -21.704, 20.803], [-6.611, -19.148, 20.803], [-3.481, -24.261, 20.803], [-7.393, -26.817, 20.803], [-7.002, -14.036, 20.803], [-8.566, -29.373, 20.803], [-5.437, -16.592, 20.803], [-7.784, -21.704, 20.803], [-3.872, -19.148, 20.803], [-6.219, -24.261, 20.803], [-4.655, -26.817, 20.803], [-5.53, -14.863, 23.111], [-7.094, -12.307, 23.111], [-3.965, -17.42, 23.111], [-6.312, -22.532, 23.111], [-7.876, -19.976, 23.111], [-4.747, -25.088, 23.111], [-8.659, -27.644, 23.111], [-4.356, -12.307, 23.111], [-5.921, -27.644, 23.111], [-8.268, -14.863, 23.111], [-5.138, -19.976, 23.111], [-6.703, -17.42, 23.111], [-3.574, -22.532, 23.111], [-7.485, -25.088, 23.111]]}, "work_of_adhesion_is_capped": "The calculated work to part is larger than the metal's own work of cohesion, so the work of adhesion is the latter. The work to part is the interface's, and a margin of under about 0.1 J/m² doesn't settle which would break first.", "notes_on_the_results": {"warnings": ["The ceramic's top, from which the height is taken, is at its highest O, and 0.42 Å above the bare face's. Of the atoms in its outer 1 Å, 7 of 8 O have risen by 0.17 to 0.42 Å and 5 of 8 Ir have risen by 0.13 to 0.21 Å. The rest have kept their heights within 0.1 Å.", "By PET-MAD's energies of known phases, these two would react, by 1.78 eV an atom. This is their contact before any new phase has grown."]}, "run_times": ["search of a film's placings with PET-MAD (152 atoms): 170 s on 16 vCPUs (AMD EPYC).", "r²SCAN+rVV10 relaxation of a slab, 6 runs (56 to 152 atoms): 62 to 2,862 s each on 16 vCPUs (AMD EPYC, Intel Xeon)."]}